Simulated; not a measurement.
{"step": "Al(CH2CHCH2)Cl* → Al(CH2CHCH2)* + Cl*", "face": "CoAl(110)", "about": "Part of a network of reactions for the thermal atomic layer deposition of CoAl on itself. The slab was cut from the crystal at rev-vdW-DF2's lattice (a = 2.839 Å), and is 6.2 Å thick, with its lowest 50% of atoms held and Al and Co outermost. It's the face that NiAl and RhAl have lowest in rev-vdW-DF2, and its surface energy is 5% above that of CoAl's own lowest, (210), at the middle of the film's range of chemical potentials. In rev-vdW-DF2's tests of this slab with Cl, CO and an adatom, a finer k-mesh than the energies' moved an energy of adsorption by up to 0.02 eV (0.8%), a wider cell (where the site was the same) by 0.006 eV (0.3%), and more held layers by 0.04 eV (1.9%), where the percentages are of those energies' mean size. The clean slab has no moment in rev-vdW-DF2, but r²SCAN+rVV10 has a magnetic state that is 41 meV an atom lower, which isn't used.", "method": "Plane-wave PAW DFT in our DFT code. rev-vdW-DF2 made the structures and vibrations, from starts that learned potentials proposed, and r²SCAN+rVV10, optB88-vdW and RPBE are single points on those structures. optB88-vdW is close kin to rev-vdW-DF2, so their agreement shows little, and RPBE has no dispersion, so it binds large fragments too weakly. A star marks what is adsorbed. Each fragment is alone in its cell on a clean face, where a film that grows is crowded and rough. Energies are electronic, with no zero-point energy unless they say so. The slab is Al32Co32, with its lowest 32 atoms held, in a cell of 0.91 nm² by 22.5 Å, with a dipole correction. Its k-mesh is 2×2 shifted for structures and 3×3 shifted for energies, which are extrapolated from a Gaussian smearing of 0.2 eV. Each energy had a search for lower electronic states. rev-vdW-DF2's also tested for a magnet, and the other methods have spin only where it found one. Wavenumbers are with the slab held still, so by the reduced mass the stretch of a bond to one of its atoms is too low, by up to about half where that atom is much the lighter. Reactants and products are each at their lowest found, and apart, from runs that aren't among those timed here. Atoms count as bonded within 1.22 times the sum of their covalent radii plus 0.1 Å, and hollows of different stacking aren't told apart.", "search": "The learned potential PET-MAD began 18 scans and 40 guesses with the bonds half made, and refined the lowest, which it also tried at 24 other places. Another learned potential climbed from 32 copies of the lowest tops. DFT tried 3 of the lowest paths, and a lower one may exist. Moves between sites and conformers are taken to be faster than the step. One calculator jumped between all these structures, which is the likely cause of any warning on its trajectory's energy.", "known_errors": ["Against 15 barriers of small molecules on Ru, Rh, Ir and NiAl, derived from measurements (three are those of functionals that match molecular beams, one of them RPBE), the mean absolute error was 0.41 eV (46% of the mean size) in rev-vdW-DF2, 0.50 (55%) in r²SCAN+rVV10, 0.35 (39%) in optB88-vdW and 0.16 (18%) in RPBE. On average rev-vdW-DF2 put the 7 from the gas 0.56 eV (77%) too low, the 5 splittings on the surface 0.29 eV (31%) too low and the 3 recombinations 0.28 eV (22%) too high. In rev-vdW-DF2, 29 differences between them of over 0.2 eV (0.87 on average) were 58% off, and 86% had the right sign. So rev-vdW-DF2 missed our pass mark (0.2 eV and 25%, with differences under 50% off and 85% right in sign). RPBE met it. Trends between faces are barely tested. No measured case had a halogen, a precursor or a large ligand, or was on Mo or a silicide.", "In all 26 whole reactions that were checked against tabulated enthalpies (of metal halides, carbonyls and RuO₄), all four methods put the way from the gaseous precursor to the film too far uphill, by a mean 1.6 to 1.9 eV a molecule (47% to 57% of the mean size). Their spread doesn't show this error, and how it's shared among the steps is unknown.", "A random 162 steps were searched again on PET-MAD alone, about three times as hard and from another seed. In rev-vdW-DF2 its top was over 0.1 eV lower (about 14% of a typical barrier) in 24, and that much higher in 11. Only 10 of the lower ones were converged saddles that lead to the products, and those were at most 0.5 eV lower.", "As a test of the program alone, VASP made r²SCAN+rVV10 single points on the same structures for 1099 steps of smaller fragments without spin. Its barriers differed from our DFT code's by a mean 0.004 eV (0.6% of their mean size), and by at most 0.03."], "outcome": "The top is a saddle that was converged on DFT's forces, with a negative curvature along its mode. DFT relaxations from its two sides gave the structures before and after it. Those could stop at 0.05 eV/Å, so either may be a shelf and no true minimum.", "top_above_the_reactants_eV": {"rev-vdW-DF2": 0.36, "r²SCAN+rVV10": 0.38, "optB88-vdW": 0.38, "RPBE": 0.51, "range": "0.15 eV, 37% of their mean size (0.02 eV without RPBE)"}, "reaction_energy_eV": {"rev-vdW-DF2": 0.1, "r²SCAN+rVV10": -0.01, "optB88-vdW": 0.19, "RPBE": 0.36, "range": "0.37 eV, 224% of their mean size (0.20 eV without RPBE)", "signs": "too near zero to tell"}, "rates": {"about": "By transition-state theory, at kT/h over the highest in free energy of the top and the two sides, with no tunnelling, diffusion or count of equivalent paths. Where two fragments meet, a constant is per site, and is to be multiplied by both coverages. The adsorbate's atoms vibrate harmonically on a rigid slab, with imaginary modes and those under 50 cm⁻¹ raised to that, which understates the entropy of what is loosely bound.", "°C": [200, 300, 400], "forward": {"rev-vdW-DF2_zero_point_change_to_the_top_eV": -0.06, "rev-vdW-DF2_prefactor_over_the_top_at_300_°C_per_s": "9.8e+11", "log10_rate_constant_per_s": {"rev-vdW-DF2": [8.7, 9.3, 9.7], "r²SCAN+rVV10": [8.5, 9.1, 9.6], "optB88-vdW": [8.6, 9.2, 9.6], "RPBE": [7.1, 8.0, 8.6], "range": [1.6, 1.3, 1.1], "range_without_RPBE": [0.2, 0.2, 0.1]}}, "backward": {"rev-vdW-DF2_zero_point_change_to_the_top_eV": -0.01, "rev-vdW-DF2_prefactor_over_the_top_at_300_°C_per_s": "6.7e+12", "log10_rate_constant_per_s": {"rev-vdW-DF2": [10.1, 10.6, 10.9], "r²SCAN+rVV10": [8.7, 9.4, 9.9], "optB88-vdW": [10.9, 11.3, 11.5], "RPBE": [11.3, 11.6, 11.8], "range": [2.6, 2.2, 1.9], "range_without_RPBE": [2.2, 1.9, 1.6]}}}, "in_rev-vdW-DF2": {"apart": {"Al(CH2CHCH2)Cl*": "Al to 2 Al and 2 Co; C to 1 Co (×3)", "Al(CH2CHCH2)*": "Al to 2 Al and 2 Co; C to 1 Al and 2 Co; H to 1 Co; C to 1 Co", "Cl*": "Cl to 1 Al and 2 Co"}, "along_the_path": {"before": {"eV_against_the_top_on_the_structures_mesh": -0.3, "parting_Al1–Cl10_Å": 2.15, "bonded": "Al to 2 Al and 1 Co; C to 1 Al and 2 Co; H to 1 Co; C to 1 Co"}, "top": {"eV_against_the_top_on_the_structures_mesh": 0.0, "parting_Al1–Cl10_Å": 2.35, "bonded": "Al to 1 Al and 2 Co; C to 1 Al and 2 Co; H to 1 Co; C to 1 Co; Cl to 1 Al"}, "after": {"eV_against_the_top_on_the_structures_mesh": -0.27, "parting_Al1–Cl10_Å": 3.52, "bonded": "Al to 2 Al and 2 Co; C to 1 Al and 2 Co; H to 1 Co; C to 1 Co; Cl to 1 Al and 2 Co"}}, "at_the_top": {"bonds_to_the_slab_Å": {"Al1–Co(s)": [2.27, 2.84], "Al1–Al(s)": [2.7], "C2–Co(s)": [2.08, 2.16], "C2–Al(s)": [2.39], "H3–Co(s)": [1.73], "C5–Co(s)": [2.13], "Cl10–Al(s)": [2.76]}, "own_bonds_Å": {"C2–H3": 1.18, "C2–C5": 1.45, "Al1–C7": 1.99, "C5–C7": 1.51, "Al1–Cl10": 2.35}, "bader_charge_e": -0.1, "bader_charges_e": {"Al1": 1.82, "C2": -0.42, "C5": -0.14, "C7": -0.62, "Cl10": -0.79}, "work_function_eV": {"clean": 5.0, "with_it": 4.41}, "d_band_centre_of_the_bonded_atoms_when_clean_eV": -0.72, "largest_move_of_a_slab_atom_Å": 0.28, "wavenumbers_cm-1": "39i 41 114 124 147 206 228 261 298 337 412 468 607 627 747 812 920 1010 1035 1114 1157 1182 1310 1377 1395 2165 2884 2906 2947 3017", "structure_Å": "Al1 0.00 0.00 1.90; C2 -1.98 -2.85 1.59; H3 -2.25 -4.00 1.63; H4 -2.77 -2.31 2.15; C5 -0.64 -2.61 2.07; H6 0.01 -3.50 2.14; C7 -0.29 -1.56 3.10; H8 0.58 -1.86 3.69; H9 -1.14 -1.36 3.78; Cl10 -1.78 1.46 2.39; Al(s) -1.70 0.39 -0.16; Co(s) -0.89 -1.97 0.06; Co(s) 0.81 0.41 -0.17; Al(s) -3.37 -1.86 -0.08; Co(s) -2.39 -4.16 -0.08"}}, "run_times": ["a search for a fragment's poses with the learned potential PET-MAD (74 atoms): 831 s on 16 vCPUs (AMD EPYC).", "a search for a step's saddles with the learned potential PET-MAD (74 atoms): 514 s on 16 vCPUs (AMD EPYC).", "rev-vdW-DF2 search for a saddle and its ends in our DFT code, with the learned potential PET-MAD choosing the steps, 2 runs (74 atoms): 445 to 484 s each on 16 vCPUs (AMD EPYC).", "rev-vdW-DF2 relaxation of a slab in our DFT code (64 atoms): 17 s on 16 vCPUs (AMD EPYC).", "rev-vdW-DF2 single point on a slab in our DFT code, with a search for lower electronic states, 3 runs (64 to 74 atoms): 11 to 405 s each on 16 vCPUs (AMD EPYC).", "r²SCAN+rVV10 single point on a slab in our DFT code, with a search for lower electronic states, 2 runs (64 to 74 atoms): 62 to 170 s each on 16 vCPUs (AMD EPYC).", "optB88-vdW single point on a slab in our DFT code, with a search for lower electronic states, 2 runs (64 to 74 atoms): 23 to 52 s each on 16 vCPUs (AMD EPYC).", "RPBE single point on a slab in our DFT code, with a search for lower electronic states, 2 runs (64 to 74 atoms): 15 to 46 s each on 16 vCPUs (AMD EPYC).", "searches for saddles and their ends with a learned potential, and not DFT (74 atoms): 28 s on one shared H100.", "rev-vdW-DF2 force constants of an adsorbate by finite differences in our DFT code, 2 runs (74 atoms): 434 to 881 s each on 16 vCPUs (AMD EPYC, Intel Xeon)."]}